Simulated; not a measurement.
{"material": "amorphous B₅₈Si₂₇Al₁₅ oxide", "nominal_atomic_percent": {"Al": 5.69, "B": 22.01, "O": 62.05, "Si": 10.25}, "how_its_cells_were_made": "The learned potential PET-MAD-S 1.6 cooled 6 melts of about 101 atoms (starting temperature 3800 to 4400 K) at 100 to 120 K/ps, with its pressure corrected to DFT's, to 45% of their starting temperature, and then to 300 K in a few ps. VASP, in r²SCAN+rVV10 without spin, then relaxed each glass's atoms and volume at 0 K. Springs kept the hot anions from pairing. So fast a quench leaves more disorder than a real glass has, and the composition may really crystallise or unmix.", "cell": "Number 5 of 6. One cell's values scatter about the glass's.", "atoms_in_the_cell": {"Al": 6, "B": 22, "O": 62, "Si": 10}, "structure": {"method": "A learned potential's quench, last relaxed in r²SCAN+rVV10 by our DFT code.", "cubic_cell_side_angstrom": 11.068, "positions_angstrom": {"Al": [[5.11, 5.11, 7.65], [10.97, 7.77, 0.98], [7.08, 6.0, 10.27], [9.84, 2.59, 2.25], [8.98, 1.68, 10.78], [2.8, 6.45, 0.12]], "B": [[2.39, 4.17, 8.14], [0.5, 5.18, 10.61], [7.28, 10.11, 1.85], [8.52, 0.46, 3.33], [3.81, 4.64, 1.91], [8.87, 10.24, 5.45], [9.26, 2.54, 8.19], [5.87, 0.15, 6.55], [7.61, 3.94, 1.29], [3.99, 10.94, 5.02], [9.03, 9.58, 0.28], [6.33, 2.65, 6.14], [7.17, 4.08, 8.13], [7.49, 9.39, 7.11], [1.92, 6.0, 6.65], [7.38, 0.07, 10.26], [1.15, 8.45, 6.23], [5.41, 6.21, 5.12], [9.82, 5.71, 10.18], [10.32, 1.08, 6.52], [10.07, 4.8, 3.95], [3.63, 8.52, 9.57]], "O": [[4.57, 0.84, 1.29], [1.13, 10.42, 0.99], [3.45, 9.54, 1.83], [8.34, 10.49, 4.22], [9.5, 2.12, 6.91], [8.75, 10.77, 10.63], [1.36, 9.64, 6.88], [1.92, 6.9, 3.46], [1.67, 7.33, 6.8], [7.19, 8.49, 8.07], [6.48, 10.16, 10.04], [1.69, 7.85, 0.74], [2.97, 9.53, 10.28], [2.74, 0.61, 7.97], [3.9, 5.82, 1.26], [10.53, 1.51, 0.93], [10.62, 4.65, 9.76], [6.31, 3.73, 7.08], [9.33, 1.51, 3.49], [8.37, 3.62, 8.38], [3.37, 7.21, 9.77], [4.14, 3.45, 1.29], [2.08, 1.79, 1.28], [10.65, 7.77, 2.65], [3.74, 4.32, 8.18], [3.36, 4.61, 3.22], [10.11, 8.87, 11.07], [8.13, 9.22, 1.25], [5.78, 1.52, 6.57], [1.16, 0.97, 10.02], [7.25, 3.87, 2.6], [6.94, 10.66, 7.15], [10.49, 4.06, 2.89], [10.78, 5.86, 4.46], [5.28, 6.29, 6.46], [6.79, 2.9, 4.91], [4.65, 8.9, 8.74], [4.41, 0.0, 3.75], [6.44, 5.51, 4.54], [1.58, 5.18, 7.68], [6.49, 5.08, 8.82], [7.26, 1.39, 10.3], [5.99, 9.79, 2.05], [0.61, 1.16, 6.63], [0.43, 8.38, 5.06], [2.54, 5.44, 5.56], [4.89, 10.49, 5.97], [1.78, 5.07, 10.81], [10.7, 6.18, 0.19], [9.76, 1.96, 9.27], [8.4, 9.13, 6.14], [7.1, 4.83, 0.45], [8.65, 3.04, 0.94], [6.26, 7.5, 10.31], [4.45, 6.76, 4.3], [8.86, 4.54, 4.58], [8.72, 6.27, 9.81], [2.71, 0.2, 5.34], [1.8, 3.03, 8.57], [7.79, 0.3, 2.16], [3.59, 1.92, 10.2], [9.8, 11.0, 6.03]], "Si": [[1.84, 0.1, 6.71], [6.16, 8.74, 9.31], [0.94, 0.91, 0.54], [3.06, 5.95, 4.1], [0.38, 7.22, 3.91], [4.61, 10.6, 2.23], [2.37, 1.64, 9.17], [2.33, 9.38, 0.69], [3.62, 2.04, 0.75], [7.34, 4.25, 4.16]]}}, "density": {"method": "The volume that VASP's r²SCAN+rVV10 gave after the learned potential's quench.", "known_error": "It was 4% from the measured density (root mean square) in 45 oxide glasses and dense films.", "g_per_cm3": 2.05}, "thermal_conductivity": {"method": "Calculated by the harmonic theory of Allen and Feldman, in r²SCAN+rVV10 without spin, by our plane-wave PAW DFT code. That relaxed the cell's atoms again at its volume, to 0.003 eV/Å, and found its force constants by perturbation theory, at 500 eV and Γ. They were interpolated to 4×4×4 wavevectors, with the long-ranged forces of the Born charges. A mode's diffusivity sums its couplings to the others by the heat flux, and we gave that sum's delta function a Gaussian's standard deviation of 1.8 meV, which is four spacings of the lower half of the modes. The modes have Bose–Einstein statistics, and the structure is frozen at every temperature. Anharmonicity, the long free paths of sound waves, any electrons' heat and a film's interfaces are left out.", "known_error": "It usually reads low, and it failed its check on films. For about 55 bulk oxide glasses at room temperature, it gave a median 0.8 of the measured value, and 0.65 to 1.1 for eight in ten. About a quarter of those were measured as diffusivities, which we multiplied by our own heat capacities. For 19 oxide and nitride films the median was 0.8 too, but that range was 0.5 to 1.6, and it predicted the changes between one laboratory's films no better than assuming none. In–Zn and In–Ga–Zn oxides read 0.45 to 0.75, and no oxide of Hf or Zr could be checked. Other temperatures are nearly unchecked, and the cold values can be much lower still, as Si₃N₄'s was at 100 K.", "cautions": ["Some of these results are doubtful; see the notes after them."], "at_300_k_w_per_m_k": 0.658, "along_x_y_and_z_at_300_k_w_per_m_k": [0.667, 0.643, 0.664], "by_temperature_w_per_m_k": {"100 K": 0.34, "150 K": 0.453, "200 K": 0.539, "250 K": 0.605, "300 K": 0.658, "400 K": 0.736, "500 K": 0.789, "600 K": 0.827}, "notes_on_the_results": {"cautions": ["In this cell, some interpolated modes away from Γ are imaginary, and are left out."]}}, "dielectric_response": {"method": "Perturbation theory in r²SCAN+rVV10 by our DFT code, on a shifted 2×2×2 mesh, with the ions' part from the harmonic modes at Γ. One soft mode can dominate that part in a cell.", "known_error": "These weren't themselves checked against measurements. In 356 oxide cells both constants were a median 2% above those of a method in VASP, whose static constant erred by about 25% against measured oxides. That one was 1.6 to 1.8 times too high for five of nine films with much La or Zr, and only 0.4 to 0.6 of the four highest measured constants, those of Nb₂O₅, SrTa₂O₆, LaLuO₃ and a bismuth borate.", "electronic_dielectric_constant": 2.17, "static_dielectric_constant": 3.79, "mean_born_charges_e": {"Al": 2.69, "B": 2.18, "O": -1.55, "Si": 3.21}}, "run_times": ["r²SCAN+rVV10 relaxation, perturbation theory with a field and Allen–Feldman sums in our DFT code (100 atoms): 450 s on 16 vCPUs (AMD EPYC)."]}